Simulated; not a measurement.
{"formula": "Sc2AlSi2", "space_group": "P4/mbm", "property": "core-level binding energy in X-ray photoemission", "of": {"line": "Si 2p3/2"}, "method": {"name": "HSE06 without the valence electrons' spin–orbit coupling, with a core electron lifted to the Fermi level on one atom in a supercell of 40 atoms, and the valence electrons relaxed (ΔSCF)", "program": "dft", "known_error": "In our tests without moments, this calculation in HSE06 missed 25 measured lines of B to Ti by 0.45 eV on average, mostly on the low side."}, "notes": ["The energies are the calculation's own, with no measured line to set their scale. In the supercell, the DFT code's search for a lower state of the electrons was off. Satellites, vibrations and surfaces are left out."], "values": {"binding_energy_from_the_fermi_level_eV": 99.04, "counted_from": "the Fermi level"}, "structure": {"cell": {"a": 6.585, "c": 3.998}, "sites": [["Sc", "4g", 0.1759, 0.6759, 0], ["Al", "2b", 0, 0, 0.5], ["Si", "4h", 0.374, 0.874, 0.5]], "relaxed_in": "r²SCAN", "starting_structure": "a calculated one from the Materials Project"}, "ground_state": {"method": "r²SCAN", "program": "dft", "energy_above_hull_meV_per_atom": 0, "magnetic_order": "none"}, "notes_on_the_results": {"notes": ["The same calculation in plain r²SCAN gives 100.59 eV. Part of that difference is the core's own, and alike in all of the element's crystals."]}, "run_times": {"this_property": ["HSE06 single point (10 atoms, 128 k-points): 21 s on 16 vCPUs (AMD EPYC).", "HSE06 ΔSCF core-level binding energy from a ground state and a spin-polarised core-hole run (40 atoms, 32 k-points): 24 min on 32 vCPUs (AMD EPYC).", "r²SCAN single point (10 atoms, 128 k-points): 7 s on 4 vCPUs (AMD EPYC).", "r²SCAN ΔSCF core-level binding energy from a ground state and a spin-polarised core-hole run (40 atoms, 32 k-points): 63 s on 16 vCPUs (AMD EPYC).", "Together these used 13 vCPU-hours."]}}